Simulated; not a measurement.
{"formula": "InPO4", "space_group": "Pnma", "property": "band gap under pressure", "method": {"name": "r²SCAN, from cells of slightly less and more volume with the shape and atoms relaxed, at 0 K", "program": "dft", "known_error": "In our tests of r²SCAN on nine mostly stiff crystals without moments, the gap's dE/d ln V was on average 1.0 eV from the measured one and its dE/dP 7 meV per GPa, though a soft crystal's error per GPa can be many times that."}, "notes": ["The remaining notes are on the crystal's structure and ground state.", "A real form can lie above another if it is made at high pressure or temperature. DFT can also misrank two forms, as r²SCAN puts rutile above anatase, and hcp Co above bcc.", "The gap in r²SCAN is typically 20 to 30% too narrow, by our tests."], "structure": {"cell": {"a": 8.926, "b": 6.923, "c": 4.829}, "sites": [["In", "4a", 0, 0, 0], ["P", "4c", 0.1774, 0.25, 0.4822], ["O", "4c", 0.1219, 0.25, 0.7877], ["O", "4c", 0.3527, 0.25, 0.4611], ["O", "8d", 0.1256, 0.0639, 0.3459]], "relaxed_in": "r²SCAN", "starting_structure": "a calculated one from the Materials Project"}, "values": {"gap_slope_with_pressure_meV_per_GPa": 58.8, "gap_slope_with_log_volume_eV": -5.9, "least_direct_gap_slope_with_log_volume_eV": -7.12, "hydrostatic_bulk_modulus_GPa": 100}, "measured": ["Measured on InPO4 (Cmcm): bulk modulus 97 GPa (powder, synchrotron XRD in a diamond anvil cell)."], "ground_state": {"method": "r²SCAN", "program": "dft", "energy_above_hull_meV_per_atom": 6, "band_gap_eV": 3.74, "magnetic_order": "none"}, "notes_on_the_results": {"notes": ["With 2% less and more volume (steps of 0.02 in ln V), and the shape and atoms relaxed, the pressure changes by +2.07 and −1.95 GPa, which is a bulk modulus of 100 GPa. Each 1% of volume changes a by 0.13%, b by 0.37% and c by 0.50%.", "The r²SCAN gap changes by +117 meV when squeezed and by −119 meV when stretched, so dE/d ln V is −5.90 eV and dE/dP is 58.8 meV per GPa.", "The least direct gap changes by +141 meV when squeezed and by −144 meV when stretched, so its dE/d ln V is −7.12 eV and its dE/dP is 71.0 meV per GPa.", "The remaining notes are on the crystal's structure and ground state.", "The crystal lies 6 meV per atom above another structure of this formula, a measured one (COD 2310636) in space group Cmcm."]}, "run_times": {"this_property": ["r²SCAN relaxation in a fixed cell, 6 runs (24 atoms, 120 k-points): from 10 s (1 step) to 24 s (5 steps) on 16 vCPUs (AMD EPYC), summing to 1.8 min.", "r²SCAN single point with band energies, 3 runs (24 atoms, 36 k-points): from 8 s (bands at 47 k-points) to 11 s (bands at 48 k-points) on 16 vCPUs (AMD EPYC), summing to 28 s.", "Together these used 36 vCPU-minutes."]}}